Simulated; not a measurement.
{"fragment": "SiH3Cl", "formula": "SiH3Cl", "covered_by": "Cl*, 11 in the cell, or 9.9 a nm²", "face": "CoSi₂(111)", "about": "Part of a network of reactions for the thermal atomic layer deposition of CoSi2 on itself. The slab was cut from the crystal at rev-vdW-DF2's lattice (a = 5.349 Å), and is 10.7 Å thick, with its lowest 50% of atoms held and Si outermost. In rev-vdW-DF2 it had the lowest surface energy of 18 endings of 9 low-index faces that aren't polar, each in its smallest cell, at chemical potentials midway between those of the film's equilibria with its two neighbouring solids. In rev-vdW-DF2's tests of this slab with Cl, CO and an adatom, a finer k-mesh than the energies' moved an energy of adsorption by up to 0.02 eV (1.6%), a wider cell (where the site was the same) by 0.01 eV (1.2%), and more held layers by 0.09 eV (7.5%), where the percentages are of those energies' mean size.", "method": "Plane-wave PAW DFT in our DFT code. rev-vdW-DF2 made the structures and vibrations, from starts that learned potentials proposed, and r²SCAN+rVV10, optB88-vdW and RPBE are single points on those structures. optB88-vdW is close kin to rev-vdW-DF2, so their agreement shows little. RPBE has no dispersion, so it binds large fragments too weakly, to the slab and to each other. A star marks what is adsorbed. Energies are electronic, with no zero-point energy unless they say so. PET-MAD ran with D3 dispersion. The slab is Co36Si72, with its lowest 54 atoms held, in a cell of 1.12 nm² by 32.5 Å, with a dipole correction. Its k-mesh is 2×2 shifted for structures and 3×3 shifted for energies, which are extrapolated from a Gaussian smearing of 0.2 eV. Each energy had a search for lower electronic states. rev-vdW-DF2's also tested for a magnet, and the other methods have spin only where it found one. In a bond or a structure the slab's atoms are marked (s) and the layer's (l), and z is from the slab's highest atom under the layer alone. Atoms count as bonded within 1.22 times the sum of their covalent radii plus 0.1 Å, and hollows of different stacking aren't told apart. Wavenumbers are with the slab held still, so by the reduced mass the stretch of a bond to one of its atoms is too low, by up to about half where that atom is much the lighter. The layer is held still too, so the stretch of a heavy atom's bond to one of its light atoms can be several times too low. The layer's copies are spectators, and whatever the equation names is added to them. Every structure has that same count, which stay whole on the slab but are arranged anew, and its energy is taken against the layer alone, as its own search arranged it, which needn't be the lowest way. What is added can squeeze the spectators into the rest of a small cell, which can cost more than on a wide face at this coverage. Only a metal atom that is added, bare or in a complex, may bond to spectators, and not if one of its ligands is their like. Any other bond to one counts as another species, and so as another step. Whether such a layer would form, or last at a process's temperature, isn't tested here.", "the_layer_alone_in_rev-vdW-DF2": {"copies_by_their_bonds": {"Cl to 1 Si": 9, "Cl to 1 Co and 1 Si": 2}, "it_rebuilds_the_face": "It moves atoms of the slab by up to about 1.5 Å."}, "known_errors": ["Against 9 binding energies of H, O and small molecules on Ru, Rh and Ir, derived from measurements, the mean absolute error was 0.33 eV (29% of the mean size) in rev-vdW-DF2, 0.49 (43%) in r²SCAN+rVV10, 0.33 (29%) in optB88-vdW and 0.29 (25%) in RPBE. In rev-vdW-DF2, all of them were too strong. RPBE's error is mostly that of NH₃ and two alkanes, which it binds too weakly or not at all. In rev-vdW-DF2, 7 differences between them of over 0.2 eV (0.61 on average) were 25% off, and 100% had the right sign. So rev-vdW-DF2 missed our pass mark (0.2 eV and 25%, with differences under 50% off and 85% right in sign). Trends between faces are barely tested. No measured case had a halogen, a precursor or a large ligand, or was on Mo or a compound.", "That check is of clean faces. Among spectators only two values were checked, water's binding among O on Ru and CO's barrier to burning among O on Rh (with 0.44 of a layer, against the measured 0.5), and the mean absolute error was 0.18 eV (20% of the mean size) in rev-vdW-DF2, 0.33 (37%) in r²SCAN+rVV10, 0.18 (21%) in optB88-vdW and 0.27 (30%) in RPBE. These are too few for a pass.", "A lower arrangement may exist. A fragment that is no step's reactant has seldom had such a start.", "Of 161 random states and tops on covered faces, a search twice as long from another seed found one lower by over 0.1 eV for 29 (18%), by 1.12 eV at most, and only a higher one for 25. It found one for 1 of the 2 that had none.", "In 14 random cases with no spin in the narrower cells, VASP's r²SCAN+rVV10 gave the saddles' heights over their two ends within 0.008 eV of this program's on average (1.0% of their mean size), and 0.04 eV at worst."], "search": "The learned potential PET-MAD relaxed 112 starts, and then 96 changes to the lowest. The starts brought the free molecule down onto the layer or into a hole in it, or took its poses from the clean face, so a lower form may lie behind a barrier. Some were set aside, as a spectator rose out of contact with the slab (2 starts); one of the slab's atoms left its site (1 start). Another learned potential relaxed the lowest again. DFT relaxed 5 of the proposed structures.", "reaction": "SiH3Cl(g) → SiH3Cl*", "its_energy_eV": {"covered": {"rev-vdW-DF2": -0.25, "r²SCAN+rVV10": -0.26, "optB88-vdW": -0.35, "RPBE": 0.13, "range": "0.48 eV, 194% of their mean size (0.10 eV without RPBE)", "signs": "differ, but only by RPBE's"}, "clean": {"rev-vdW-DF2": -0.29, "r²SCAN+rVV10": -0.29, "optB88-vdW": -0.36, "RPBE": 0.14}}, "rise_from_the_clean_face_eV": {"rev-vdW-DF2": 0.04, "r²SCAN+rVV10": 0.03, "optB88-vdW": 0.01, "RPBE": -0.01, "range": "0.05 eV, of values near zero (0.03 eV without RPBE)", "signs": "too near zero to tell"}, "in_rev-vdW-DF2": {"bonded": "it lies clear of the slab", "bonded_on_the_clean_face": "no bond to the slab", "bonds_to_the_slab_Å": "none, and the nearest contact is 4.54 Å", "own_bonds_Å": {"Si1–H2": 1.49, "Si1–H3": 1.49, "Si1–H4": 1.49, "Si1–Cl5": 2.07}, "bader_charge_e": 0.01, "bader_charges_e": {"Si1": 2.69, "H2": -0.64, "H3": -0.65, "H4": -0.64, "Cl5": -0.75}, "work_function_eV": {"the_layer_alone": 5.8, "with_it": 5.8}, "wavenumbers_cm-1": "23 27 41 52 66 121 515 639 644 914 923 928 2178 2193 2195", "to_the_nearest_spectators_Å": ["H2–Cl(l) 3.65", "H4–Cl(l) 3.70", "Cl5–Cl(l) 3.73"], "structure_Å": "Si1 0.00 0.00 4.53; H2 1.23 0.48 3.84; H3 -0.02 0.45 5.95; H4 -1.22 0.46 3.82; Cl5 0.02 -2.07 4.52; Cl(l) 3.77 1.62 1.48; Cl(l) -3.72 1.87 1.49; Cl(l) 2.06 -1.53 1.44"}, "notes_on_the_results": {"doubts": ["SiH3Cl*, with the layer, moves an atom of the slab by about 1.48 Å, so it doesn't simply lie on the face as that was cut."]}, "run_times": ["a search for a fragment's layers with the learned potential PET-MAD (126 atoms): 2,509 s on 16 vCPUs (AMD EPYC).", "anneals by molecular dynamics, and relaxations with a learned potential, and not DFT (119 atoms): 93 s on one shared H100.", "relaxations with a learned potential, and not DFT, 2 runs (119 to 124 atoms): 2 s each on one shared H100.", "rev-vdW-DF2 relaxation of a slab in our DFT code, 9 runs (119 to 124 atoms): 112 to 538 s each on 16 vCPUs (AMD EPYC, Intel Xeon).", "rev-vdW-DF2 single point on a slab in our DFT code, with a search for lower electronic states, 4 runs (119 to 124 atoms): 48 to 1,071 s each on 16 vCPUs (AMD EPYC, Intel Xeon).", "a search for a fragment's poses with the learned potential PET-MAD (113 atoms): 279 s on 16 vCPUs (AMD EPYC).", "a search for a fragment's poses among spectators with the learned potential PET-MAD (124 atoms): 1,164 s on 16 vCPUs (AMD EPYC).", "r²SCAN+rVV10 single point on a slab in our DFT code, with a search for lower electronic states, 2 runs (119 to 124 atoms): 400 to 433 s each on 16 vCPUs (Intel Xeon).", "optB88-vdW single point on a slab in our DFT code, with a search for lower electronic states, 2 runs (119 to 124 atoms): 136 to 238 s each on 16 vCPUs (Intel Xeon).", "RPBE single point on a slab in our DFT code, with a search for lower electronic states, 2 runs (119 to 124 atoms): 50 to 108 s each on 16 vCPUs (AMD EPYC, Intel Xeon).", "rev-vdW-DF2 force constants of an adsorbate by finite differences in our DFT code (124 atoms): 729 s on 16 vCPUs (AMD EPYC)."]}